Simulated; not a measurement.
{"formula": "ZnS", "space_group": "P6_3mc", "property": "Seebeck coefficient against doping and temperature", "of": {"carriers": "electrons"}, "method": {"name": "Boltzmann equation at a constant relaxation time, on HSE06's bands with spin–orbit coupling, as our own script fitted them to its levels and r²SCAN's", "program": "The DFT code and BoltzTraP2 26.3.1", "known_error": "In our only tests with gaps over 1 eV in r²SCAN, on three oxides and TiCoSb, whose gaps reach 2.2 eV, it fell short of all 14 measured coefficients, typically by a third. Our checks add no k-points between the lines that a note describes, so a value can occasionally be off by several times what they show, above all where many bands cross near an edge, as in a supercell."}, "notes": ["Each mass is that of one parabolic band with as many electrons and the same conductivity or Seebeck coefficient.", "The values without an axis are for grains of all orientations side by side.", "While one sign of carrier conducts, the coefficient depends on how the relaxation time changes with energy, and not on its length. The second set of values has scattering in proportion to the density of states, which in doped crystals missed measurements by more, nearly always falling short, and sometimes had the wrong sign.", "The highest power factor is sought among the dopings of 10¹⁷ to 10²¹ per cm³ that give the coefficient the carriers' own sign, and leave the Fermi level within 0.5 eV of the gap.", "Doping only moves the Fermi level in the static crystal's bands, which is crude at 10²¹ per cm³. Phonon drag and polarons are left out, and whether the crystal can be so doped or so heated isn't calculated.", "The remaining notes are on the crystal's structure and ground state.", "The gap in r²SCAN is typically 20 to 30% too narrow, by our tests."], "structure": {"cell": {"a": 3.81, "c": 24.913}, "sites": [["Zn", "2a", 0, 0, 0], ["Zn", "2b", "1/3", "2/3", 0.1249], ["Zn", "2b", "1/3", "2/3", 0.3751], ["Zn", "2b", "1/3", "2/3", 0.75], ["S", "2a", 0, 0, 0.0937], ["S", "2b", "1/3", "2/3", 0.2186], ["S", "2b", "1/3", "2/3", 0.4688], ["S", "2b", "1/3", "2/3", 0.8438]], "relaxed_in": "r²SCAN", "starting_structure": "a measured one from the Crystallography Open Database"}, "values": {"net_doping_per_cm3": [1e+18, 1e+19, 1e+20, 1e+21], "seebeck_coefficient_microvolt_per_K": {"300 K": [-289, -118, -31, null], "600 K": [-379, -192, -60, null], "900 K": [-433, -241, -87, null]}, "seebeck_coefficient_with_scattering_by_density_of_states_microvolt_per_K": {"300 K": [-244, -83, -14, null], "600 K": [-329, -146, -28, null], "900 K": [-380, -189, -44, null]}, "seebeck_coefficient_by_axis_microvolt_per_K": {"a": {"300 K": [-290, -118, -30, null], "600 K": [-380, -192, -60, null], "900 K": [-434, -241, -88, null]}, "c": {"300 K": [-289, -118, null, null], "600 K": [-379, -191, null, null], "900 K": [null, null, null, null]}}, "conductivity_over_relaxation_time_1e18_per_ohm_m_s": {"300 K": [0.13, 1.3, 11, null], "600 K": [0.13, 1.3, 11, null], "900 K": [0.12, 1.2, 10, null]}, "conductivity_over_relaxation_time_by_axis_1e18_per_ohm_m_s": {"a": {"300 K": [0.13, 1.3, 11, null], "600 K": [0.13, 1.2, 11, null], "900 K": [0.12, 1.2, 10, null]}, "c": {"300 K": [0.14, 1.3, null, null], "600 K": [0.13, 1.3, null, null], "900 K": [null, null, null, null]}}, "fermi_level_above_the_conduction_band_bottom_eV": {"300 K": [-0.02, 0.07, 0.34, null], "600 K": [-0.1, 0.04, 0.34, null], "900 K": [-0.2, 0.0, 0.32, null]}, "conductivity_mass_in_electron_masses": {"300 K": [0.21, 0.22, 0.26, null], "600 K": [0.22, 0.22, 0.26, null], "900 K": [0.23, 0.23, 0.27, null]}, "seebeck_mass_in_electron_masses": {"300 K": [0.2, 0.21, 0.22, null], "600 K": [0.21, 0.21, 0.22, null], "900 K": [0.21, 0.21, 0.22, null]}, "highest_power_factor_over_relaxation_time_1e10_W_per_m_K2_s": {"300 K": null, "600 K": 5.0, "900 K": 8.8}, "doping_at_that_power_factor_per_cm3": {"300 K": null, "600 K": 2e+19, "900 K": 4e+19}, "seebeck_coefficient_at_that_power_factor_microvolt_per_K": {"300 K": null, "600 K": -137, "900 K": -141}, "gap_of_these_bands_eV": 3.37}, "ground_state": {"method": "r²SCAN", "program": "dft", "energy_above_hull_meV_per_atom": 0, "magnetic_order": "none"}, "notes_on_the_results": {"notes": ["The bands are r²SCAN's, corrected by a fit to HSE06's own levels at 35 k-points. Near the edges the fit misses a point that is left out of it by about 3 meV, on average.", "The bands have a gap of 3.37 eV, against a gap of 2.70 eV in r²SCAN with spin–orbit coupling.", "The sums count the calculated bands' states within 1.2 eV of the band edges, with BoltzTraP2's limit on the Fermi function's argument (fd._FD_XMAX) set to 60. For the second set, our script finds the mean squared velocity at each energy in bins of 0.005 meV, on up to eight randomly shifted k-meshes.", "BoltzTraP2 interpolated the bands from 122 k-points that symmetry leaves distinct, and misses further points near the edges by about 3 meV. The crystal's lattice planes lie up to 24.9 Å apart, so each k-point near a band edge was put on a line of 16 across the zone, at right angles to those planes. As a check, the sums were repeated with lines of half as many, and with a Fourier series that is smoother from one line to the next, each time with other random shifts. That changes the given tables of Seebeck coefficients and conductivities by 5% or less, with a coefficient's size taken as at least 86 μV/K and at most 500. Any that it changes by over 5%, or doesn't give, is null, as is an axis's coefficient wherever its conductivity is. So is any mass or power factor that rests on one, or itself changes by over 10%, or whose best doping isn't settled.", "A Seebeck coefficient is also null where the Fermi level would lie over 0.5 eV beyond the gap, which wasn't calculated."]}, "run_times": {"this_property": ["r²SCAN+SOC single point with band energies, 5 runs (16 atoms, 36 k-points): from 12 s (bands at 5 k-points) to 3.4 min (bands at 82 k-points) on 16 vCPUs, summing to 4.8 min.", "Gaussian-process model of a hybrid's correction to the bands, 3 runs: 1 to 2 s each on 4 vCPUs (AMD EPYC), summing to 4 s.", "HSE06+SOC single point with band energies, 4 runs (16 atoms, 25 k-points, light settings): from 1.9 min (bands at 6 k-points) to 2.4 min (bands at 9 k-points) on 32 vCPUs (AMD EPYC), summing to 8.7 min.", "BoltzTraP2, band interpolation and Boltzmann transport, 3 runs (16 atoms, 48 bands): from 50 s (74 irreducible k-points) to 2.2 min (122 irreducible k-points) on 4 vCPUs (AMD EPYC), summing to 4.8 min.", "Together these used 6.3 vCPU-hours."]}}